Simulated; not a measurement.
{"formula": "BiNiO(AsO4)", "space_group": "P-1", "property": "Bader charges", "method": {"name": "r²SCAN+U (U = 2.4 eV on Ni), with Bader's analysis of the density", "program": "our DFT code", "known_error": "In our tests on over 100 crystals, our DFT code's and VASP's mean charges of an element differed by 0.01 e in the median, and by about 0.3 e at most, in perchlorates, where our DFT code's match a calculation with all the electrons."}, "notes": ["A Bader charge is not an oxidation state: in a salt it's usually smaller, and in an alloy it also counts how the atoms share the space.", "Our own script averages the atoms' charges, and gives any maximum of the density on a bond between two like atoms of a non-metal or metalloid to those atoms.", "The values leave out spin–orbit coupling.", "The remaining notes are on the crystal's structure and ground state.", "In our tests on oxides of divalent Mn or Ni, the gap in r²SCAN with a U was mostly too narrow, by up to 1.8 eV.", "With spin–orbit coupling a gap in r²SCAN+U is usually too narrow, so it needn't be nearer the real one than the gap without.", "r²SCAN+U can choose the wrong magnetic order, or give one to a crystal that really has none."], "caution": "The crystal's structure or ground state is in some doubt; see the notes after the results.", "structure": {"cell": {"a": 5.249, "b": 6.73, "c": 6.842, "alpha": 111.31, "beta": 107.18, "gamma": 95.77}, "sites": [["Bi", "2i", 0.0948, 0.2656, 0.0345], ["Ni", "2i", 0.3323, 0.8647, 0.7379], ["As", "2i", 0.3419, 0.3127, 0.6109], ["O", "2i", 0.0826, 0.2754, 0.3745], ["O", "2i", 0.2326, 0.1515, 0.7255], ["O", "2i", 0.2691, -0.0013, 0.0475], ["O", "2i", 0.3675, 0.7383, 0.4299], ["O", "2i", 0.4159, 0.5817, 0.7967]], "relaxed_in": "r²SCAN+U (U = 2.4 eV on Ni)", "starting_structure": "a measured one from the Crystallography Open Database"}, "values": {"mean_charges_e": {"Bi": 1.96, "Ni": 1.4, "As": 2.82, "O": -1.23}, "mean_basin_volumes_Å3": {"Bi": 19.4, "Ni": 9.0, "As": 7.8, "O": 13.7}}, "ground_state": {"method": "r²SCAN+U", "program": "our DFT code", "energy_above_hull_meV_per_atom": 0, "magnetic_order": "antiferromagnetic"}, "notes_on_the_results": {"notes": ["The remaining notes are on the crystal's structure and ground state.", "The ground state's band edges weren't searched for again with spin–orbit coupling, so its gap with that may be too wide."]}, "run_times": {"this_property": ["Our DFT code, r²SCAN+U single point with Bader charges (32 atoms, 105 k-points, spin-polarised): 3.5 min on 16 vCPUs (Intel Xeon)."]}}